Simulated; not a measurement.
{"formula": "WO3", "space_group": "Pbcn", "property": "core-level binding energy in X-ray photoemission", "of": {"line": "W 4f7/2"}, "method": {"name": "HSE06 without the valence electrons' spin–orbit coupling, with a core electron taken out of one atom in a supercell of 64 atoms, and the valence electrons relaxed (ΔSCF)", "program": "dft", "known_error": "In our tests without moments, this calculation in HSE06 put 15 measured lines of elements past Ti too low by 0.4 to 2.8 eV, so only differences between one element's crystals should be set against measurements."}, "notes": ["The hole leaves the supercell charged. The DFT code adds 0.41 eV for its periodic images, with the electrons' permittivity of 4.6 to 6.1 that it gives in r²SCAN.", "Counted from the valence band's top, an energy tells as much of that top as of the atom's charge, and a spectrum that is counted from the Fermi level would lie higher.", "The energies are the calculation's own, with no measured line to set their scale. In the supercell, the DFT code's search for a lower state of the electrons was off. Satellites, vibrations and surfaces are left out.", "The remaining notes are on the crystal's structure and ground state.", "A measured crystal that otherwise matches it is reported with a distortion to a lower symmetry, which the calculated one lacks.", "The gap in r²SCAN is typically 20 to 30% too narrow, by our tests."], "values": {"binding_energy_from_the_valence_band_top_eV": 32.51, "counted_from": "the valence band's top"}, "structure": {"cell": {"a": 7.338, "b": 7.769, "c": 7.58}, "sites": [["W", "8d", 0.2482, 0.2181, 0.0279], ["O", "8d", 0.0004, 0.2206, 0.9655], ["O", "8d", 0.2144, 0.2424, 0.2594], ["O", "8d", 0.2181, 0.4948, 0.0122]], "relaxed_in": "r²SCAN", "starting_structure": "a calculated one from the Materials Project"}, "ground_state": {"method": "r²SCAN", "program": "dft", "energy_above_hull_meV_per_atom": 0, "magnetic_order": "none"}, "notes_on_the_results": {"notes": ["The same calculation in plain r²SCAN gives 33.49 eV. Part of that difference is the core's own, and alike in all of the element's crystals."]}, "run_times": {"this_property": ["HSE06 single point (32 atoms, 16 k-points): 27 s on 16 vCPUs (AMD EPYC).", "r²SCAN DFPT permittivity and Born charges with their ground state (32 atoms, 54 k-points, further k-points of its own for the field's response): 1.9 min on 16 vCPUs (AMD EPYC).", "pydefect, image-charge correction: 2 s on 4 vCPUs (Intel Xeon).", "HSE06 ΔSCF core-level binding energy from a ground state and a spin-polarised core-hole run (64 atoms, 2×2×2 k-mesh): 24 min on 32 vCPUs (AMD EPYC).", "r²SCAN single point (32 atoms, 16 k-points): 15 s on 4 vCPUs (AMD EPYC).", "r²SCAN ΔSCF core-level binding energy from a ground state and a spin-polarised core-hole run (64 atoms, 2×2×2 k-mesh): 94 s on 16 vCPUs (AMD EPYC).", "Together these used 14 vCPU-hours."]}}